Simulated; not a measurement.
{"formula": "CaO", "space_group": "Fm-3m", "property": "relaxed structure and ground state", "method": {"name": "r²SCAN", "program": "ABINIT 10.8.3", "in_general": "The crystal is relaxed with density functional theory in ABINIT, a plane-wave PAW code, using r²SCAN, a meta-GGA functional, with spin. DFT starts from a learned potential's guess (PET-MAD or PET-OMat) where that lies near the starting structure, and from the starting structure too where the guess goes far. A few collinear magnetic orders are tried wherever a moment survives, and the relaxation keeps the starting symmetry unless such an order lowers it. All this is at 0 K, for perfectly ordered crystals, without zero-point energy, spin–orbit coupling, a Hubbard U or long-range dispersion forces. ABINIT's PAW files are the JTH set, which was made with PBE.", "caveats": ["With this program's PAW files, the formation energies of some oxides, nitrides and fluorides lay 0.04 to 0.07 eV per atom from another program's in tests."]}, "values": {"volume_Å3_per_atom": 13.78, "density_g_per_cm3": 3.38, "formation_energy_eV_per_atom": -3.218, "band_gap_eV": 4.2, "least_direct_gap_eV": 4.57, "magnetic_order": "none"}, "structure": {"cell": {"a": 4.794}, "sites": [["Ca", "4a", 0, 0, 0], ["O", "4b", 0.5, 0.5, 0.5]], "relaxed_in": "r²SCAN", "starting_structure": "a measured one from the Crystallography Open Database", "before_relaxation": {"space_group": "Fm-3m", "cell": {"a": 4.811}, "sites": [["Ca", "4a", 0, 0, 0], ["O", "4b", 0.5, 0.5, 0.5]]}}, "measured": ["Measured at 300 K: a = 4.811 Å (Fiquet et al., Physics and Chemistry of Minerals, 1999; COD 9006712). The relaxed volume is 1.1% smaller."], "notes_on_the_results": {"notes": ["Relaxed CaO: space group Fm-3m, 2 atoms in the primitive cell, 13.78 Å³ per atom, 3.38 g/cm³", "Neighbours: Ca has 6 O at 2.40 Å [CaO₆ octahedron]. O has 6 Ca at 2.40 Å. The shortest Ca–Ca distance is 3.39 Å.", "Formation energy: −3.218 eV per atom, from fcc Ca (space group Fm-3m) and O₂ molecules.", "Magnetism: no moments survive from a start with parallel spins.", "Band gap (r²SCAN): 4.20 eV, indirect, from Γ to X. The least direct gap is 4.57 eV, at X."]}, "run_times": {"this_calculation": ["ABINIT, r²SCAN single point, 2 runs (2 atoms): 25 s (9×9×9 k-mesh) and 26 s (6×6×6 k-mesh, spin-polarised, light settings) on 16 vCPUs (AMD EPYC).", "The learned potential PET-OMat, finite-difference Hessian to precondition DFT's relaxation (2 atoms): 9 s on 4 vCPUs (AMD EPYC).", "ABINIT, r²SCAN relaxation (2 atoms, 6×6×6 k-mesh, 2 steps): 26 s on 16 vCPUs (AMD EPYC).", "ABINIT, r²SCAN single point with band energies (2 atoms, 7×7×7 k-mesh, bands at 78 k-points): 27 s on 16 vCPUs (AMD EPYC).", "Together these used 28 vCPU-minutes."]}}